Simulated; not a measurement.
{"subject": "A step of wet etching: the Si–H bond of SiH(SiH₃)₂–H, attacked in water by Br₂, as an oxidant, with 3 further water molecules", "context": "The cluster is a free molecule that stands for one site of silicon, with no lattice to hold it. The etchant is met in bromine water, and HBr with an oxidant. Clusters and etchants are crossed systematically, so this needn't be a workable etch, and one step's rate isn't a film's etch rate.", "cluster_smiles": "[SiH3][SiH:1]([SiH3])[H:2]", "etchant_smiles": "[Br:3][Br:4]", "numbered_atoms": "1 is the centre, 2 leaves it, and 3 or an atom like it attacks, and parts from 4. Protons on N, O, S and halogens are free to move, so the names are of the starting forms.", "total_charge": 0, "method": {"search": "A learned potential (OrbMol-v2), with a correction for the solvent that we fitted to DFT, searched at random for the complexes, intermediates and saddles, with protons passing directly or by way of the other molecules. It kept only paths on which the named etchant breaks the named bond, though a water may bind the centre too, and which leave the cluster's other bonds whole. So an attack by another of the molecules, on another bond or on a capping group may be faster. Most of that search ran on a quicker network that we taught to copy the potential, which then refined the lowest. All structures are closed shells, so no path by way of radicals, or of the solid's own electrons and holes, was searched.", "structures_and_vibrations": "B3LYP-D4 in PySCF, in a C-PCM continuum of water with SMD's radii (but at least 2 Å for metals), then converged the lowest candidates, followed each saddle downhill to both its ends by relaxations in short steps, and gave the vibrations, by differences of its forces. Its basis is def2-SVP on H to F, and def2-TZVP on heavier atoms without the main groups' f functions, with diffuse functions on N, chalcogens and halogens. Every structure, vibration and energy here is from DFT or beyond. ", "energies": "Final energies are single points by PySCF, in the def2-TZVPD basis with density fitting, in SMD's continuum of water at 25 °C, with SMD18's radii for Br and I and at least 2 Å for each metal. Elements past Kr have def2's scalar-relativistic core potentials, and there is no other relativity, no spin–orbit coupling and no counterpoise correction. The second continuum is C-PCM, with 1.2 times the van der Waals radii (1.32 Å for H, and at least 2.4 Å for metals) and no surface tensions. The values in a vacuum are on the same structures. There most ions with two or more negative charges don't bind their last electrons, which only the basis holds in. CCSD(T) is a composite estimate of its basis limit in a vacuum, with ωB97M-V's solvation energy added: Hartree–Fock in quadruple zeta, MP2's correlation extrapolated from triple and quadruple zeta (both by PySCF), and Psi4's DLPNO-CCSD(T) less its local MP2 in triple zeta, with its normal cut-offs, but for a tight one on pairs and looser ones on triples. The bases are jun-cc-pV(n+d)Z for H, B to F and Al to Cl, cc-pwCVnZ for the d block, and aug-cc-pwCVnZ less its highest diffuse shell for the heavier p block, with core potentials from Cu on. The d block's outer cores and the heavier p block's d shells are correlated, and other cores are frozen. On 14 small reactions of ours, the local approximation was 0.014 eV (0.6% of their mean size) from canonical CCSD(T) on average, and at most 0.04 eV (3%), and bound every complex a little too weakly.", "charges_and_bond_orders": "Charges, Wiberg's bond orders (both in intrinsic atomic orbitals) and frontier levels are ωB97M-V's in SMD. Atoms are numbered by their lines in that point's own structure, and angles are in degrees.", "free_energies": "A free energy adds to each method's energy the zero-point and thermal terms of a rigid rotor and harmonic oscillator, with Grimme's free-rotor entropy for soft modes, at 1 mol/L. Each state is the lowest arrangement that was found for it, with no symmetry number or entropy of conformers, so values are for one bond. Changes of conformer and of hydrogen bonds, the moves of protons away from an intermediate's centre or within the reactants' and products' complexes, and a metal's uptake of water are all taken to be fast.", "barriers_and_rates": "The barrier is the largest rise in free energy along the path, from the separate reactants, their complex, or any intermediate that is reached before that rise's top. B3LYP-D4, with estimated thermal terms, judges which minima off the path are so reached. But where such a minimum seemed deep enough to raise the barrier, and its way in lay within about 30 kJ/mol of that top, ωB97M-V at 25 °C settles it for all methods. Every method's barrier is along the path that is lowest by ωB97M-V, which needn't be its own lowest. Rates are Eyring's, with no tunnelling or recrossing. The continuum is that of pure water at 25 °C at every temperature, which is a rough stand-in for a hot or concentrated bath, and its own entropy is counted in the energy. Bringing molecules together costs a gas's entropy here, so a barrier from the separate reactants probably grows too fast with temperature, by roughly 15 kJ/mol in 100 K, and these rates give no reliable activation energy."}, "known_errors": "These calculations missed their check against measurements, in every method. On 31 measured rates of molecules in water, ωB97M-V's barriers are 13 kJ/mol (17%) off on average, which is over a hundredfold in rate. It orders 49 of 53 clearly different pairs of molecules' rates rightly, but its differences are about as far off as the measured ones are large. Against 19 etch rates of Si, Ge and their compounds, each taken as one site's barrier, it's 27 kJ/mol (30%) off, and orders only 16 of 21 clear pairs rightly, so it doesn't predict selectivities. Its 22 activation energies are 30 kJ/mol (51%) too low on average. No molecule tested an oxidation, fluoride's attack on Si, or any bond of Si or Ge but Si–O, and nothing tested HfO₂, ZrO₂, a low-k film or any III–V compound but AlN. For Si–Si and Si–H bonds, ωB97M-V's barriers are 4 kJ/mol (5%) off on average against five etch rates of silicon, in baths with no oxidant. The products' complex is the lowest oxidised form that was found, which may lie further steps beyond the last saddle. In our own tests, three new searches in place of the one, with an earlier and less thorough way of following them up, moved 102 barriers by 4 kJ/mol (6%) on average, 13 of them by over 10, and by at most 26. Converging and vibrating the structures again in a triple-zeta basis on every atom moved 21 smaller cases' barriers by 1.2 kJ/mol (1.4%) on average, and by at most 4. The forces leave out the grid's response. Adding it, on a finer grid, moved 34 structures' free energies by 0.3 kJ/mol on average (0.4% of a typical barrier), and by at most 3.", "separate_reactants": {"about": "The zero of every level is the cluster alone at 1 mol/L, and the etchant together with its waters at 1 mol/L, each in the continuum.", "cluster": {"centre": "Si2", "centre's_charge": 0.2, "centre's_neighbours": [{"atoms": "Si2–H7", "group": "H, which leaves", "length_ang": 1.489, "bond_order": 0.96, "charge": -0.11}, {"atoms": "Si2–Si1", "group": "SiH₃", "length_ang": 2.347, "bond_order": 1.01, "charge": 0.4, "angle_from_the_leaving_atom": 110}, {"atoms": "Si2–Si3", "group": "SiH₃", "length_ang": 2.348, "bond_order": 1.01, "charge": 0.4, "angle_from_the_leaving_atom": 110}, {"atoms": "Si2–H8", "group": "H", "length_ang": 1.489, "bond_order": 0.96, "charge": -0.11, "angle_from_the_leaving_atom": 108}], "highest_filled_eV": -9.796, "lowest_empty_eV": 1.121}, "etchant_with_its_waters": {"molecules": "Br₂ + 3 H₂O", "highest_filled_eV": -10.141}}, "mechanism": "oxidation in one step", "lowest_path_found": [{"point": "the reactants' complex", "molecules": "Si₃H₈ + Br₂ + 3 H₂O", "free_energy_at_25_C_kJ_per_mol": {"ωB97M-V": 26.7, "PBE0-D3(BJ)": 25.0, "r²SCAN-D4": 28.5, "LC-ωPBE-D3(BJ)": 24.0, "ωB97M-V in C-PCM": 33.4}, "energy_without_thermal_terms_by_ωB97M-V_kJ_per_mol": -23.9, "centre": "Si2", "centre's_charge": 0.19, "centre's_neighbours": [{"atoms": "Si2–H4", "group": "H, which leaves", "length_ang": 1.489, "bond_order": 0.96, "charge": -0.11}, {"atoms": "Si2–Si1", "group": "SiH₃", "length_ang": 2.348, "bond_order": 1.01, "charge": 0.39, "angle_from_the_leaving_atom": 109}, {"atoms": "Si2–Si3", "group": "SiH₃", "length_ang": 2.35, "bond_order": 1.01, "charge": 0.39, "angle_from_the_leaving_atom": 109}, {"atoms": "Si2–H13", "group": "H", "length_ang": 1.487, "bond_order": 0.96, "charge": -0.12, "angle_from_the_leaving_atom": 108}], "imaginary_modes_counted_as_real_per_cm": ["26i"]}, {"point": "held point 1", "what": "No lower saddle was found for this part, in which Si2–O9 forms, H4–Br6 forms, Si2–H4 breaks, Br5–Br6 breaks and H22 moves from O9 to O8. In its place this is the structure relaxed with Si2–O9 held apart, from which DFT falls to the bonded side when it's let go.", "force_left_on_that_bond_eV_per_ang": 0.04, "free_energy_at_25_C_kJ_per_mol": {"ωB97M-V": 42.7, "PBE0-D3(BJ)": 36.5, "r²SCAN-D4": 38.5, "LC-ωPBE-D3(BJ)": 40.8, "ωB97M-V in C-PCM": 47.9}, "energy_without_thermal_terms_by_ωB97M-V_kJ_per_mol": -9.0, "centre": "Si2", "centre's_charge": 0.21, "centre's_neighbours": [{"atoms": "Si2–H4", "group": "H, which leaves", "length_ang": 1.519, "bond_order": 0.86, "charge": -0.14}, {"atoms": "Si2–Si1", "group": "SiH₃", "length_ang": 2.354, "bond_order": 0.99, "charge": 0.42, "angle_from_the_leaving_atom": 105}, {"atoms": "Si2–Si3", "group": "SiH₃", "length_ang": 2.346, "bond_order": 1.01, "charge": 0.4, "angle_from_the_leaving_atom": 107}, {"atoms": "Si2–O9", "group": "OH₂", "length_ang": 3.369, "bond_order": 0, "charge": -0.83, "hydrogen_bonds_accepted": 0, "angle_from_the_leaving_atom": 169}, {"atoms": "Si2–H13", "group": "H", "length_ang": 1.482, "bond_order": 0.96, "charge": -0.1, "angle_from_the_leaving_atom": 105}]}, {"point": "the products' complex", "molecules": "Si₃H₇Br + Br⁻ + H₃O⁺ + 2 H₂O", "free_energy_at_25_C_kJ_per_mol": {"ωB97M-V": -218.1, "PBE0-D3(BJ)": -222.6, "r²SCAN-D4": -214.8, "LC-ωPBE-D3(BJ)": -227.7, "ωB97M-V in C-PCM": -209.0}, "energy_without_thermal_terms_by_ωB97M-V_kJ_per_mol": -293.1, "centre": "Si2", "centre's_charge": 0.32, "centre's_neighbours": [{"atoms": "Si2–H4", "group": "H(O), which leaves", "length_ang": 6.084, "bond_order": 0, "charge": 0.43}, {"atoms": "Si2–Si1", "group": "SiH₃", "length_ang": 2.347, "bond_order": 0.98, "charge": 0.41}, {"atoms": "Si2–Si3", "group": "SiH₃", "length_ang": 2.348, "bond_order": 0.98, "charge": 0.41}, {"atoms": "Si2–Br6", "group": "Br", "length_ang": 2.355, "bond_order": 0.76, "charge": -0.41, "hydrogen_bonds_accepted": 0}, {"atoms": "Si2–H13", "group": "H", "length_ang": 1.478, "bond_order": 0.94, "charge": -0.1}]}], "barrier": {"at_25_C_kJ_per_mol": {"ωB97M-V": 42.7, "PBE0-D3(BJ)": 36.5, "r²SCAN-D4": 38.5, "LC-ωPBE-D3(BJ)": 40.8, "ωB97M-V in C-PCM": 47.9}, "range_over_the_methods_kJ_per_mol": 11.4, "that_range_as_percent_of_ωB97M-V's_barrier": 27, "by_ωB97M-V_it_runs": "from the separate reactants to held point 1", "its_parts_by_ωB97M-V_kJ_per_mol": {"energy_in_a_vacuum": -32.1, "the_continuum": 23.1, "zero_point_energy": 2.0, "thermal_enthalpy": 2.6, "minus_T_times_entropy": 47.0}, "the_same_rise_by_the_structures'_B3LYP-D4_kJ_per_mol": 44.6}, "rates": [{"celsius": 25, "barrier_by_ωB97M-V_kJ_per_mol": 42.7, "log10_of_the_rate_per_second_with_1_mol_per_L_of_etchant": {"ωB97M-V": 5.3, "PBE0-D3(BJ)": 6.4, "r²SCAN-D4": 6.1, "LC-ωPBE-D3(BJ)": 5.6, "ωB97M-V in C-PCM": 4.4}, "log10_of_the_dilute_rate_constant_from_the_separate_reactants_by_ωB97M-V_L_per_mol_s": 5.3}, {"celsius": 80, "barrier_by_ωB97M-V_kJ_per_mol": 52.1, "log10_of_the_rate_per_second_with_1_mol_per_L_of_etchant": {"ωB97M-V": 5.2, "PBE0-D3(BJ)": 6.1, "r²SCAN-D4": 5.8, "LC-ωPBE-D3(BJ)": 5.4, "ωB97M-V in C-PCM": 4.4}}], "net_reaction": {"about": "That bond's reaction with the neutral reagent, between separate molecules in the continuum with no explicit water, each at 1 mol/L but for water, which is pure. The path's own products may differ from these, as by taking up water. Against eight measured equilibria, ωB97M-V's net reactions are 28 kJ/mol (109%) too favourable for the four in which HF replaces a borate's OH, and 6 (47%) off on average for the rest.", "smiles": "BrBr + [SiH3][SiH2][SiH3] >> Br + [SiH3][SiH]([SiH3])Br", "free_energy_at_25_C_kJ_per_mol": {"ωB97M-V": -189.7, "PBE0-D3(BJ)": -188.4, "r²SCAN-D4": -189.0, "LC-ωPBE-D3(BJ)": -198.3, "CCSD(T)": -187.4, "ωB97M-V in C-PCM": -189.5}, "energy_without_thermal_terms_by_ωB97M-V_kJ_per_mol": -192.0}, "starts_in_the_search": 9583, "doubts": ["Some of these results are doubtful; see the notes after them."], "series": ["Si–H, with H or SiH₃ on the centre, in which what changes is the number of SiH₃ groups on the centre", "MH–H with two M′H₃ groups, in which what changes is the elements M and M′", "SiH(SiH₃)₂–H with each etchant"], "structures_ang": {"the separate cluster": ["Si 0.111 -1.782 0.814", "Si -0.860 0.305 0.353", "Si 0.521 1.559 -1.073", "H 0.327 -2.533 -0.451", "H 1.427 -1.596 1.481", "H -0.759 -2.597 1.703", "H -2.189 0.105 -0.289", "H -1.071 1.049 1.626", "H -0.070 2.893 -1.359", "H 0.709 0.839 -2.360", "H 1.854 1.757 -0.445"], "the reactants' complex": ["Si 1.068 -1.311 -1.565", "Si 1.789 -0.853 0.622", "Si 2.478 1.389 0.777", "H 2.930 -1.747 0.964", "Br -0.908 1.117 4.130", "Br -1.216 1.555 1.819", "O -1.477 1.884 -0.732", "O -2.814 -0.539 -1.155", "O -2.215 -2.236 0.959", "H 0.137 -0.251 -2.028", "H 2.239 -1.333 -2.483", "H 0.376 -2.624 -1.652", "H 0.692 -1.133 1.586", "H 3.861 1.514 0.243", "H 1.591 2.260 -0.037", "H 2.469 1.874 2.181", "H -0.576 1.933 -1.096", "H -1.884 2.741 -0.940", "H -2.497 -0.923 -1.986", "H -2.346 0.322 -1.084", "H -1.321 -2.026 1.265", "H -2.377 -1.614 0.212"], "held point 1": ["Si -3.183 -0.023 -0.344", "Si -0.996 -0.682 0.223", "Si 0.440 -0.805 -1.629", "H -1.129 -2.093 0.767", "Br 2.128 -5.055 2.160", "Br 0.495 -3.475 1.429", "O 2.654 0.205 1.556", "O 1.777 2.316 -0.017", "O -0.948 2.630 -0.390", "H -3.170 0.764 -1.602", "H -4.028 -1.229 -0.550", "H -3.777 0.797 0.743", "H -0.427 0.116 1.334", "H 1.837 -1.076 -1.204", "H 0.399 0.461 -2.403", "H -0.016 -1.915 -2.508", "H 1.942 -0.087 2.148", "H 2.799 -0.551 0.965", "H 2.078 1.577 0.564", "H 2.185 3.111 0.356", "H -1.082 2.503 -1.340", "H 0.022 2.511 -0.257"], "the products' complex": ["Si 0.673 -1.531 1.135", "Si -1.368 -0.866 2.083", "Si -3.087 -0.288 0.592", "H 3.243 2.340 -0.257", "Br -0.306 1.874 0.875", "Br -2.165 -2.823 3.124", "O 2.171 0.446 -2.352", "O -0.289 0.956 -2.286", "O 2.817 1.474 -0.147", "H 0.688 -1.257 -0.322", "H 0.852 -2.996 1.329", "H 1.814 -0.839 1.785", "H -1.244 0.023 3.257", "H -3.700 1.015 0.951", "H -2.567 -0.227 -0.797", "H -4.151 -1.328 0.637", "H 1.131 0.602 -2.376", "H 2.500 0.862 -1.445", "H 2.326 -0.515 -2.311", "H -0.859 0.176 -2.392", "H -0.419 1.240 -1.348", "H 1.940 1.662 0.264"]}, "notes_on_the_results": {"doubts": ["The highest point of the climb is held point 1, and no saddle, so the barrier is only a rough one."]}, "run_times": ["search by a learned potential (OrbMol-v2) plus a model of solvation, 4 runs (11 to 22 atoms): 17 to 1,261 s each on 16 vCPUs (AMD EPYC).", "convergence of saddles, with the descents to their ends, by B3LYP-D4 in C-PCM water, in PySCF (22 atoms): 736 s on 8 vCPUs (AMD EPYC).", "relaxation of the lowest candidates by B3LYP-D4 in C-PCM water, in PySCF, 2 runs (22 atoms): 469 to 472 s each on 8 vCPUs (AMD EPYC).", "vibrations by B3LYP-D4 in C-PCM water, in PySCF, 3 runs (22 atoms): 596 to 725 s each on 16 vCPUs (AMD EPYC).", "relaxation of the lowest candidates by B3LYP-D4 in C-PCM water, in PySCF, 5 runs (2 to 11 atoms): 15 to 268 s each on 4 vCPUs (AMD EPYC, Intel Xeon).", "vibrations by B3LYP-D4 in C-PCM water, in PySCF, 5 runs (2 to 11 atoms): 7 to 253 s each on 4 vCPUs (AMD EPYC).", "search by a learned potential (OrbMol-v2) plus a model of solvation, 2 runs (2 atoms): 14 to 18 s each on 4 vCPUs (AMD EPYC).", "def2-TZVPD single points in PySCF, in four functionals in SMD water, and in ωB97M-V also in C-PCM and a vacuum, 8 runs (2 to 22 atoms): 16 to 806 s each on 4 vCPUs (AMD EPYC, Intel Xeon)."]}